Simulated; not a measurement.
{"material": "CoPdP", "space_group": "P4/nmm (129)", "method": "Plane-wave PAW DFT in our DFT code, on a perfect, fully ordered crystal, which may really be disordered, or stable only at another pressure or temperature. The main method, r²SCAN, relaxed it at 0 K within its space group, and searched its primitive cell for a lower electronic or magnetic state. Its Fermi surface is in r²SCAN, PBEsol, LAK (the meta-GGA of Lebeda, Aschebrock and Kümmel), HSE06 and r²SCAN with spin–orbit coupling, all from that structure and any moments, with no further search. Spin–orbit coupling is left out unless it's named. The interpolated bands were cut into sheets at a row of energies, for a thermal mean at 295 K, and Chambers's formula was summed over the electrons' semiclassical orbits on them, without magnetic breakdown. Except in any section on phonons, the scattering isn't calculated. Every state is assumed to have either the same mean free path λ or the same relaxation time, whose size then cancels from the weak-field Hall coefficient.", "definitions": "The Hall tensor R is that of E = (R B) × J, and is negative for electrons. Its mean is a third of its trace. The Hall density is 1/|eR|, from that mean, and counts the carriers only for a single round pocket. ρλ is the resistivity times an equal path, and its mean is that of the mean conductivity. The Hall mobility is the size of the mean R over the mean resistivity, so in an anisotropic metal it mixes directions. It's left out where the anisotropy is extreme, or puts it above the mobility for every choice of axes. The ballistic conductance is per area of the named plane. x lies along a, y in the plane of a and b, and z at right angles to both.", "tests": "Our tests, as shares of a Hall tensor's largest component (or of 0.5e-10 m³/C, if that is more), for assumed scattering: in the main method, finer meshes and sheets moved about 4,000 metals' tensors at 0 K by a median 0.3%, about one in 100 by over 10%, and the worst by 56%. Our own sum over the triangles stands in for the orbits where the usual sheets failed, where ρλ differs over tenfold between directions, or where the tensors at 0 and 295 K lie very far apart. In PBEsol, VASP with BoltzTraP2 repeated 131 cells of up to 8 atoms within a median 2.5% for equal paths and 5% for equal times, though a tenth were over about 20% off, and the worst 73%. The finer settings moved the mean transverse magnetoresistance at 100 T nm by a median 0.3% of itself and up to 20%, where it's over 0.001%. HSE06's k-mesh is twice as coarse as the others', and neither it nor the phonons' meshes were tested.", "lab_check": "Our Hall coefficients missed their lab check, which was fixed beforehand for equal paths. In 15 nonmagnetic compounds at room temperature, two of them silicides and none an aluminide, the main method's differed from the measured ones by a median 59%, with one sign wrong, and 5 of 14 elements' signs were wrong too. For equal times the compounds' differed by 57%, with no sign wrong. With the phonons' own scattering they differed by 39%, with no sign wrong, in the 14 that gave a value. Most of the measurements are of films or were read off figures, and three doubtful ones were left out. Other studies of three of our worst misses, which we looked for only afterwards, differ from those used by up to tenfold and lie nearer to ours, so these figures may overstate our errors up to twofold.", "doubts": ["Some of these results are doubtful; see the notes after them."], "with_the_phonons'_scattering": {"method": "The linearised Boltzmann equation was solved at 295 K, at each functional's own 0 K lattice and without spin–orbit coupling, with harmonic phonons and their couplings from density-functional perturbation theory. It leaves out thermal expansion, anharmonicity, defects and all other scattering. The mean free path is ρλ over the resistivity, averaged over three axes.", "doubts": ["Some of these results are doubtful; see the notes after them."], "by_method": {"r²SCAN": {"Hall_coefficient_1e-10_m3_C": {"field along a": -2.86, "field along c": -6.08, "mean": -3.94}, "resistivity_uohm_cm": {"along a": 25.1, "along c": 21.4, "mean": 23.7}, "mean_free_path_nm": 13.7, "Hall_mobility_cm2_V_s": 17.0, "cell_lengths_A": [3.585, 3.585, 5.798]}}, "the_resistivity's_lab_check": "This method missed its lab check. At room temperature the main method differed from the measured phonon-limited resistivities of 10 compounds by a factor of 1.6 on average (7 too low). Studies of one compound can differ by 70%. It differed from 16 less certain values, most of which include defects' resistance, by a factor of 1.9 on average (15 too low).", "notes_on_the_results": {"doubts": ["In r²SCAN the program puts the Hall tensor's numerical error at over 5%."]}}, "Hall_coefficient_at_295_K_for_assumed_scattering_1e-10_m3_C": {"r²SCAN": {"equal_mean_free_paths": {"field along a": -14.3, "field along c": -13.3, "mean": -13.9}, "equal_relaxation_times": {"field along a": 6.79, "field along c": -2.63, "mean": 3.65}}, "PBEsol": {"equal_mean_free_paths": {"field along a": -14.2, "field along c": -12.8, "mean": -13.7}, "equal_relaxation_times": {"field along a": 7.12, "field along c": -1.42, "mean": 4.27}}, "LAK": {"equal_mean_free_paths": {"field along a": -13.9, "field along c": -13.1, "mean": -13.6}, "equal_relaxation_times": {"field along a": 6.15, "field along c": -3.21, "mean": 3.03}}, "HSE06": {"equal_mean_free_paths": {"field along a": -14.3, "field along c": -11.7, "mean": -13.5}, "equal_relaxation_times": {"field along a": 5.37, "field along c": -4.95, "mean": 1.93}}, "r²SCAN with spin–orbit coupling": {"equal_mean_free_paths": {"field along a": -14.0, "field along c": -14.7, "mean": -14.2}, "equal_relaxation_times": {"field along a": 10.7, "field along c": -1.93, "mean": 6.47}}}, "its_mean_for_equal_paths": {"sign": "All 5 methods with a value have it negative, though they share that assumption.", "range_across_methods_1e-10_m3_C": 0.7, "as_percent_of_their_mean_size": 5.1, "equal_times_give_the_opposite_sign_in": ["r²SCAN", "PBEsol", "LAK", "HSE06", "r²SCAN with spin–orbit coupling"]}, "by_band_in_r²SCAN_for_equal_paths": {"about": "The bands near the Fermi level, upwards in energy, but for those with next to no part. Two that a screw axis sticks together on a face of the zone count as one.", "bands": [{"percent_of_the_conductivity": 37.9, "part_of_the_mean_Hall_coefficient_1e-10_m3_C": 7.97}, {"percent_of_the_conductivity": 62.1, "part_of_the_mean_Hall_coefficient_1e-10_m3_C": -21.9}]}, "magnetoresistance": {"about": "The rise of the resistivity in a field, in % and to no finer than 0.001, for equal paths. It depends only on the field times the path. A mean is over fields and currents along x, y and z. These values have no lab check.", "transverse_mean": {"r²SCAN": {"100 T nm": 2.2, "1000 T nm": 74.0}, "PBEsol": {"100 T nm": 2.5, "1000 T nm": 75.0}, "LAK": {"100 T nm": 2.0, "1000 T nm": 73.0}, "HSE06": {"100 T nm": 2.1, "1000 T nm": 86.0}, "r²SCAN with spin–orbit coupling": {"100 T nm": 2.2, "1000 T nm": 77.0}}, "longitudinal_mean": {"r²SCAN": {"100 T nm": 1.8, "1000 T nm": 49.0}, "PBEsol": {"100 T nm": 2.0, "1000 T nm": 48.0}, "LAK": {"100 T nm": 1.6, "1000 T nm": 49.0}, "HSE06": {"100 T nm": 1.6, "1000 T nm": 56.0}, "r²SCAN with spin–orbit coupling": {"100 T nm": 1.5, "1000 T nm": 42.0}}, "in_r²SCAN_at_100_T_nm": {"field along x": {"current along x": 2.4, "current along y": 2.6, "current along z": 1.7}, "field along y": {"current along x": 2.6, "current along y": 2.4, "current along z": 1.7}, "field along z": {"current along x": 2.3, "current along y": 2.3, "current along z": 0.53}}}, "Fermi_surface": {"r²SCAN": {"rho_lambda_1e-16_ohm_m2": {"along a": 32.5, "along c": 32.8, "mean": 32.6}, "mean_speed_1e5_m_s": 4.22, "ballistic_conductance_1e15_S_m2": {"(001)": 0.224, "(100)": 0.234, "(110)": 0.224, "(101)": 0.235, "(111)": 0.224}}, "PBEsol": {"rho_lambda_1e-16_ohm_m2": {"along a": 34.0, "along c": 32.7, "mean": 33.5}, "mean_speed_1e5_m_s": 4.1, "ballistic_conductance_1e15_S_m2": {"(001)": 0.223, "(100)": 0.223, "(110)": 0.218, "(101)": 0.226, "(111)": 0.218}}, "LAK": {"rho_lambda_1e-16_ohm_m2": {"along a": 32.4, "along c": 32.6, "mean": 32.5}, "mean_speed_1e5_m_s": 4.23, "ballistic_conductance_1e15_S_m2": {"(001)": 0.224, "(100)": 0.237, "(110)": 0.221, "(101)": 0.237, "(111)": 0.223}}, "HSE06": {"rho_lambda_1e-16_ohm_m2": {"along a": 37.1, "along c": 32.8, "mean": 35.5}, "mean_speed_1e5_m_s": 5.69, "ballistic_conductance_1e15_S_m2": {"(001)": 0.216, "(100)": 0.213, "(110)": 0.195, "(101)": 0.217, "(111)": 0.2}}, "r²SCAN with spin–orbit coupling": {"rho_lambda_1e-16_ohm_m2": {"along a": 34.5, "along c": 33.4, "mean": 34.1}, "mean_speed_1e5_m_s": 4.05, "ballistic_conductance_1e15_S_m2": {"(001)": 0.218, "(100)": 0.22, "(110)": 0.214, "(101)": 0.223, "(111)": 0.214}}}, "at_0_K": {"Hall_coefficient_1e-10_m3_C": {"r²SCAN": {"equal_mean_free_paths": {"field along a": -16.4, "field along c": -13.7, "mean": -15.5}, "equal_relaxation_times": {"field along a": 5.9, "field along c": -3.33, "mean": 2.83}}}, "largest_change_of_a_component_with_finer_meshes_and_sheets_in_r²SCAN": {"equal_mean_free_paths": {"1e-10_m3_C": 0.046, "percent_of_the_largest_component": 0.3}, "equal_relaxation_times": {"1e-10_m3_C": 0.017, "percent_of_the_largest_component": 0.3}}}, "copper_calculated_likewise": {"Hall_coefficient_at_295_K_1e-10_m3_C": {"with_the_phonons'_scattering": {"r²SCAN": -0.399, "PBEsol": -0.389, "RPBE": -0.477}, "equal_mean_free_paths": {"r²SCAN": -0.357, "PBEsol": -0.358, "LAK": -0.35, "HSE06": -0.375}, "equal_relaxation_times": {"r²SCAN": -0.452, "PBEsol": -0.453, "LAK": -0.444, "HSE06": -0.472}}, "transverse_magnetoresistance_at_100_T_nm_percent": {"r²SCAN": 0.027, "PBEsol": 0.027, "LAK": 0.027, "HSE06": 0.028}}, "structure_in_r²SCAN": {"conventional_cell": {"lengths_A": [3.5847, 3.5847, 5.7984], "angles_deg": [90.0, 90.0, 90.0]}, "primitive_vectors_A": [[3.5847, 0.0, 0.0], [0.0, 3.5847, 0.0], [0.0, 0.0, 5.7984]], "fractional_sites": [["Co", 0.0, 0.0, 0.0], ["Co", 0.5, 0.5, 0.0], ["Pd", 0.5, 0.0, 0.3811], ["Pd", 0.0, 0.5, 0.6189], ["P", 0.5, 0.0, 0.7808], ["P", 0.0, 0.5, 0.2192]]}, "notes_on_the_results": {"doubts": ["In HSE06 the program warned of a possible lower state, with a gap or unpaired spins, though true metals can get that warning too. None was searched for.", "The mean Hall coefficient's sign depends on the scattering: r²SCAN's for equal paths is the opposite of that for equal times, and so may be wrong."]}, "run_times": ["r²SCAN relaxation of the crystal, with a search for lower electronic states, in our DFT code (6 atoms): 72 s on 32 vCPUs (Intel Xeon).", "r²SCAN Fermi sheets at 295 K, with their orbits in a magnetic field, in our DFT code (6 atoms): 114 s on 16 vCPUs (Intel Xeon).", "r²SCAN Fermi sheets at 0 K, with their orbits in a magnetic field, in our DFT code, 2 runs (6 atoms): 13 to 56 s each on 16 vCPUs (AMD EPYC, AMD EPYC 9755).", "PBEsol Fermi sheets at 295 K, with their orbits in a magnetic field, in our DFT code (6 atoms): 62 s on 16 vCPUs (Intel Xeon).", "LAK Fermi sheets at 295 K, with their orbits in a magnetic field, in our DFT code (6 atoms): 45 s on 16 vCPUs (AMD EPYC).", "HSE06 Fermi sheets at 295 K, with their orbits in a magnetic field, in our DFT code (6 atoms): 169 s on 16 vCPUs (AMD EPYC 9755).", "r²SCAN with spin–orbit coupling Fermi sheets at 295 K, with their orbits in a magnetic field, in our DFT code (6 atoms): 104 s on 16 vCPUs (Intel Xeon).", "r²SCAN phonons and their Hall coefficient, in our DFT code (6 atoms): 4,237 s on 32 vCPUs (Intel Xeon)."]}